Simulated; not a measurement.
{"formula": "RbMo6Se7", "space_group": "R-3", "property": "Bader charges", "method": {"name": "r²SCAN, with Bader's analysis of the density", "program": "our DFT code", "known_error": "In our tests on over 100 crystals, our DFT code's and VASP's mean charges of an element differed by 0.01 e in the median, and by about 0.3 e at most, in perchlorates, where our DFT code's match a calculation with all the electrons."}, "notes": ["Sites are numbered by element in the order of the structure's list, and are given only where an element's atoms differ by 0.05 e or more.", "A Bader charge is not an oxidation state: in a salt it's usually smaller, and in an alloy it also counts how the atoms share the space.", "Our own script averages the atoms' charges, and gives any maximum of the density on a bond between two like atoms of a non-metal or metalloid to those atoms.", "Electrons between the atoms, as in an electride, count as an atom's unless the density has a maximum there."], "structure": {"cell": {"a": 9.706, "c": 24.736}, "sites": [["Rb", "6c", 0, 0, 0.1318], ["Mo", "18f", 0.0132, 0.1642, 0.5444], ["Mo", "18f", 0.019, 0.1642, 0.3623], ["Se", "6c", 0, 0, 0.2805], ["Se", "18f", 0.0059, 0.3746, 0.2964], ["Se", "18f", 0.011, 0.3712, 0.1194]], "relaxed_in": "r²SCAN", "starting_structure": "a measured one from the Crystallography Open Database"}, "values": {"mean_charges_e": {"Rb": 0.86, "Mo": 0.76, "Se": -0.78}, "charges_of_unlike_sites_e": {"Mo1": 0.67, "Mo2": 0.86, "Se1": -0.63, "Se2": -0.78, "Se3": -0.82}, "mean_basin_volumes_Å3": {"Rb": 29.9, "Mo": 14.4, "Se": 30.9}}, "ground_state": {"method": "r²SCAN", "program": "our DFT code", "energy_above_hull_meV_per_atom": 9, "magnetic_order": "none"}, "notes_on_the_results": {"notes": ["The remaining notes are on the crystal's structure and ground state.", "The ground state's Fermi level lies about 0.3 eV below a gap of about 1.0 eV, with 4 holes between them for every 28 atoms."]}, "run_times": {"this_property": ["Our DFT code, r²SCAN single point with Bader charges (28 atoms, 5×5×5 k-mesh): 43 s on 16 vCPUs (AMD EPYC)."]}}